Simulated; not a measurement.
{"formula": "BaHI", "space_group": "P4/nmm", "property": "infrared spectrum", "method": {"name": "r²SCAN+rVV10, from the harmonic vibrations at Γ and the Born charges, with the response to a field in r²SCAN", "program": "dft", "known_error": "In our tests of r²SCAN on 200 measured infrared and Raman lines of 41 crystals, half of the frequencies were within 1.6% and nine in ten within 7%, soft ones worst, but no intensity was compared with a measurement."}, "notes": ["By symmetry, the optical modes are 2A1g + B1g + 3Eg, seen in Raman spectra alone; and 2A2u + 2Eu, seen in infrared spectra alone.", "Only a few kinds of bond are examined in naming a mode's motion, so it may also stretch others.", "The lines are at their harmonic, transverse frequencies. Stability away from Γ wasn't calculated. Intensities are areas, averaged over directions and for a mole of the formula as it's written. A relative one has the largest as 100, and is null where symmetry forbids the line. Brackets give the direction of the field that is absorbed. Only the main shares of the kinetic energy are given.", "The values leave out spin–orbit coupling.", "The remaining notes are on the crystal's structure and ground state.", "The gap in r²SCAN+rVV10 is typically 20 to 30% too narrow, by our tests."], "values": {"infrared_active_lines": 4, "strongest_line_cm-1": 695, "its_intensity_km_per_mol": 2728, "total_intensity_km_per_mol": 3963, "highest_polar_longitudinal_frequency_cm-1": 914, "lines": [{"frequency_cm-1": 65, "symmetry": "Eg", "relative_intensity": null, "raman_active": true, "kinetic_energy": "I 63%, Ba 37%"}, {"frequency_cm-1": 73, "symmetry": "A2u (∥ c)", "relative_intensity": 2, "raman_active": false, "kinetic_energy": "I 52%, Ba 48%"}, {"frequency_cm-1": 74, "symmetry": "A1g", "relative_intensity": null, "raman_active": true, "kinetic_energy": "I 67%, Ba 33%"}, {"frequency_cm-1": 88, "symmetry": "Eu (⊥ c)", "relative_intensity": 3, "raman_active": false, "kinetic_energy": "I 52%, Ba 48%"}, {"frequency_cm-1": 97, "symmetry": "A1g", "relative_intensity": null, "raman_active": true, "kinetic_energy": "Ba 67%, I 33%"}, {"frequency_cm-1": 102, "symmetry": "Eg", "relative_intensity": null, "raman_active": true, "kinetic_energy": "Ba 63%, I 37%"}, {"frequency_cm-1": 695, "symmetry": "Eu (⊥ c)", "relative_intensity": 100, "raman_active": false, "kinetic_energy": "H 99%", "motion": "stretches Ba–H"}, {"frequency_cm-1": 734, "symmetry": "B1g", "relative_intensity": null, "raman_active": true, "kinetic_energy": "H 100%", "motion": "stretches Ba–H"}, {"frequency_cm-1": 734, "symmetry": "Eg", "relative_intensity": null, "raman_active": true, "kinetic_energy": "H 100%", "motion": "stretches Ba–H"}, {"frequency_cm-1": 823, "symmetry": "A2u (∥ c)", "relative_intensity": 41, "raman_active": false, "kinetic_energy": "H 100%", "motion": "stretches Ba–H"}]}, "structure": {"origin_choice": 2, "cell": {"a": 4.713, "c": 7.689}, "sites": [["Ba", "2c", 0.25, 0.25, 0.1731], ["H", "2a", 0.75, 0.25, 0], ["I", "2c", 0.25, 0.25, 0.6591]], "relaxed_in": "r²SCAN+rVV10", "starting_structure": "a measured one from the Crystallography Open Database"}, "ground_state": {"method": "r²SCAN+rVV10", "program": "dft", "energy_above_hull_meV_per_atom": 0, "magnetic_order": "none"}, "notes_on_the_results": {"notes": ["The Born charges, as means over directions and each element's atoms, are 2.47 for Ba, −1.14 for H and −1.33 for I."]}, "run_times": {"this_property": ["r²SCAN+rVV10 finite-difference Γ-point phonons with their ground state (6 atoms, 75 k-points): 16 s on 16 vCPUs (AMD EPYC).", "r²SCAN DFPT permittivity and Born charges with their ground state (6 atoms, 75 k-points, further k-points of its own for the field's response): 18 s on 4 vCPUs (AMD EPYC).", "Together these used 5.5 vCPU-minutes."]}}